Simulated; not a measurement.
{"formula": "Mg2Al3MoS8", "space_group": "R-3m", "property": "band gap and magnetic moments under pressure", "method": {"name": "r²SCAN, from cells of slightly less and more volume with the shape and atoms relaxed, at 0 K", "program": "dft", "known_error": "In our tests of r²SCAN on nine mostly stiff crystals without moments, the gap's dE/d ln V was on average 1.0 eV from the measured one and its dE/dP 7 meV per GPa, though a soft crystal's error per GPa can be many times that, and those tests say nothing of a magnet's slopes."}, "notes": ["The remaining notes are on the crystal's structure and ground state.", "r²SCAN can choose the wrong magnetic order, or give one to a crystal that really has none."], "caution": "The crystal's structure or ground state is in some doubt; see the notes after the results.", "values": {"gap_slope_with_pressure_meV_per_GPa": -15.1, "gap_slope_with_log_volume_eV": 1.31, "least_direct_gap_slope_with_log_volume_eV": 1.5, "log_moment_slope_with_log_volume": 0.18, "hydrostatic_bulk_modulus_GPa": 86.9}, "structure": {"cell": {"a": 7.205, "c": 18.006}, "sites": [["Mg", "6c", 0, 0, 0.3735], ["Al", "9d", 0.5, 0, 0.5], ["Mo", "3a", 0, 0, 0], ["S", "6c", 0, 0, 0.2381], ["S", "18h", 0.1527, 0.8473, 0.0901]], "relaxed_in": "r²SCAN", "starting_structure": "a calculated one from the Alexandria database"}, "ground_state": {"method": "r²SCAN", "program": "dft", "energy_above_hull_meV_per_atom": 61, "band_gap_eV": 1.9, "magnetic_order": "antiferromagnetic"}, "notes_on_the_results": {"notes": ["With 2% less and more volume (steps of 0.02 in ln V), and the shape and atoms relaxed, in the same magnetic order, the pressure changes by +1.81 and −1.67 GPa, which is a bulk modulus of 86.9 GPa. Each 1% of volume changes a by 0.35% and c by 0.29%.", "The r²SCAN gap changes by −27 meV when squeezed and by +25 meV when stretched, so dE/d ln V is 1.31 eV and dE/dP is −15.1 meV per GPa.", "The least direct gap changes by −31 meV when squeezed and by +29 meV when stretched, so its dE/d ln V is 1.50 eV and its dE/dP is −17.3 meV per GPa.", "The integral of the spin density's size, which is 0.23 μB per atom, changes by −0.36% when squeezed and by +0.36% when stretched, so d ln m/d ln V is 0.18.", "The remaining notes are on the crystal's structure and ground state.", "Without a U, the gap in r²SCAN of a compound with moments on an open d shell can be several times too narrow."]}, "run_times": {"this_property": ["r²SCAN relaxation in a fixed cell, 5 runs (28 atoms, 75 k-points, spin-polarised): from 13 s (2 steps) to 35 s (3 steps) on 16 vCPUs (Intel Xeon), summing to 2.0 min.", "r²SCAN single point with band energies, 3 runs (28 atoms, 75 k-points, bands at 9 k-points, spin-polarised): 12 to 20 s each on 16 vCPUs, summing to 51 s.", "Together these used 45 vCPU-minutes."]}}